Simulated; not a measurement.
{"formula": "Fe5SiB2", "space_group": "I4/mcm", "property": "band gap", "method": {"name": "HSE06, without phonons or spin–orbit coupling", "program": "dft", "known_error": "In our tests HSE06 closed several narrow gaps, of up to 0.3 eV, and an optical one of 0.75 eV. A zero can also be false where the real crystal has a lower symmetry."}, "notes": ["The remaining notes are on the crystal's structure and ground state.", "r²SCAN can give a metal moments that are too large, or that the real one lacks, and can choose the wrong order."], "values": {"band_gap_eV": 0.0}, "measured": ["Measured: band gap 0 eV (metallic, no gap)."], "structure": {"cell": {"a": 5.549, "c": 10.262}, "sites": [["Fe", "4c", 0, 0, 0], ["Fe", "16l", 0.1683, 0.6683, 0.1381], ["Si", "4a", 0, 0, 0.25], ["B", "8h", 0.3825, 0.8825, 0]], "relaxed_in": "r²SCAN", "starting_structure": "a calculated one from the Materials Project"}, "ground_state": {"method": "r²SCAN", "program": "dft", "energy_above_hull_meV_per_atom": 0, "band_gap_eV": 0.0, "magnetic_order": "ferromagnetic"}, "notes_on_the_results": {"notes": ["Neither spin has a gap at the Fermi level in HSE06."]}, "run_times": {"this_property": ["HSE06 single point with band energies (16 atoms, 5×5×5 k-mesh, bands at 12 k-points, spin-polarised): 14 min on 16 vCPUs (AMD EPYC).", "HSE06 single point (16 atoms, 5×5×5 k-mesh, spin-polarised): 2.5 min on 16 vCPUs (AMD EPYC).", "Together these used 4.3 vCPU-hours."]}}